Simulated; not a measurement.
{"formula": "Fr2RbPuCl6", "space_group": "Fm-3m", "property": "magnetic ordering temperature, exchange couplings and magnons", "method": {"name": "r²SCAN+U (U = 1 eV on Pu) fit to collinear orders' energies, with a classical Monte Carlo", "program": "The DFT code and UppASD 6.0.2", "known_error": "Our tests had too few crystals with such spins to give its error."}, "notes": ["These values belong to the calculated collinear order, which may well not be the real one, and another order would have others.", "The couplings are from the energies of collinear orders, with the relaxed crystal held. 8 runs were made, in cells of up to 40 atoms. The k-meshes have 9 to 18 points. The order's distortion, which is averaged out of the structure, is left out of these runs too. It lowers the calculated order, so the model can understate that order's stability and its ordering temperature.", "The remaining notes are on the crystal's structure and ground state.", "Nearly all the compounds of Fr from which the hull is built are copies of like elements' compounds, so a missing competing phase is likelier than usual.", "With spin–orbit coupling a gap in r²SCAN+U is usually too narrow, so it needn't be nearer the real one than the gap without.", "r²SCAN+U can choose the wrong magnetic order, or give one to a crystal that really has none."], "caution": "Some of these results are doubtful; see the notes after them.", "values": {"curie_temperature_K": null}, "structure": {"cell": {"a": 11.627}, "sites": [["Fr", "8c", 0.25, 0.25, 0.25], ["Rb", "4a", 0, 0, 0], ["Pu", "4b", 0.5, 0.5, 0.5], ["Cl", "24e", 0.2667, 0, 0]], "relaxed_in": "r²SCAN+U (U = 1 eV on Pu)", "starting_structure": "a guess, made by putting other elements into another crystal's structure, with its cell estimated from like compounds, by learned potentials and a fit to DFT's volumes"}, "ground_state": {"method": "r²SCAN+U", "program": "dft", "energy_above_hull_meV_per_atom": 10, "magnetic_order": "ferromagnetic", "kind_of_order_is_decided_in_this_method": false}, "notes_on_the_results": {"notes": ["The fit is too poor for any of the figures below to be given as a value. Such a misfit comes from couplings of more than two spins, from orbitals that are filled differently in different orders, or from longer couplings than could be fitted.", "They are fitted to E = −Σ J e·e over pairs of unit vectors, so a positive J favours parallel spins. There is 1 coupling, out to 8.2 Å, which takes in those of longer bonds. The fit misses the energies by 0.01 meV per spin, where those energies span 0.03 meV per spin. The spins are Pu 5.0 μB, by the orders' net moments. Spin–orbit coupling is left out, and the functional describes the f moments of Pu badly, so what follows may be far from the truth.", "No coupling reaches 0.01 meV, so its spins are as good as free, and there are no values.", "The remaining notes are on the crystal's structure and ground state.", "The ground state's moments on plutonium are the spins alone, without the orbital moments that spin–orbit coupling brings. The real moments on plutonium, and their order, may be quite different, or they may vanish.", "The magnetic order is undecided, since the lowest states are too close to rank with confidence. The spins lie 8.2 Å or more apart and hardly couple, so they would be paramagnetic at all but the lowest temperatures.", "An order of the f orbitals strains the crystal by up to 0.3%, which is averaged out in the structure that is given."]}, "run_times": {"this_property": ["r²SCAN+U single point, 4 runs (20 atoms, spin-polarised): from 2.0 min (18 k-points) to 3.0 min (16 k-points) on 4 vCPUs (Intel Xeon), summing to 10 min.", "r²SCAN+U single point, 4 runs (40 atoms, 9 k-points, spin-polarised): 43 s to 3.5 min each on 16 vCPUs (Intel Xeon), summing to 6.9 min.", "Together these used 2.5 vCPU-hours."]}}